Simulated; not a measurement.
{"material": "amorphous Sc₀.₆Zr₀.₄O₁.₂₄N₀.₃₁ on GaN", "family": "amorphous insulators on GaN and silicon carbide", "design": {"channel": "GaN", "host": "Sc", "guest": "Zr", "share": 0.4, "nitrogen": 0.2}, "what": "band alignment of amorphous Sc₀.₆Zr₀.₄O₁.₂₄N₀.₃₁ on GaN(0001)", "method": "The line-up is the mean of 10 stacks in r²SCAN, and the insulator's edges are the median of 6 vibrating cells in dielectric-dependent PBE0. All were quenched with the learned potential PET-MAD. The channel's edges are HSE06's, with spin–orbit coupling. The code is our DFT code, but for the channel's lattice and spin–orbit shift and the permittivity, which are VASP's. The interfaces are abrupt, with no interlayer. A stack has a gap if r²SCAN gives it over 0.3 eV at its one k-point. The others are averaged in, and the barriers are unsound if they are the majority. The optical permittivity is from r²SCAN in VASP.", "check_against_measurements": {"summary": "Barriers for holes were compared with 18 photoemission values from three groups, mostly of simple oxides on GaN. A change of insulator within one group's values was 0.63 eV off, against 1.03 eV for predicting no change, but among the metal oxides alone it was hardly better than predicting no change. Barriers for electrons failed the same check (1.6 eV off, no better than no change), and oxynitrides, the interface's own dipole and the other properties are unchecked.", "properties": {"barrier for holes": {"bar": "missed, with an error in a change of 0.63 eV, where 0.5 was allowed and predicting no change gives 1.03", "least_change_taken_as_resolved": "0.65 eV"}}, "failed": {"barrier for electrons": "an error in a change of 1.63 eV, against a bar of 0.50 and 1.60 for predicting no change"}}, "known_limit": "Against 12 measured cases on GaN and SiC, ten of this method's conduction edges were within about 0.8 eV, as often high as low. MgO's was about 3 eV too low, and that of an oxide of Al and Ti 1.5 eV too high. So a change in the barrier for electrons between insulators was no better than predicting none.", "caveats": ["By our own rule, a cell is partly crystallised if its cations' strongest Bragg peak is over half a perfect crystal's. Glassy ones have 0.15 to 0.4 of it, and some lie between.", "The hybrid's gaps of these glasses can miss those of real films by about 2 eV either way. Silica's is 9.9 eV against a measured 8.9 (Afanas'ev and Stesmans, 2000), and MgO's barriers on GaN are 2.3 eV for holes and 0.1 for electrons, against a measured 1.2 and 2.8 (Supardan and colleagues, 2019)."], "percent_of_stacks_with_a_gap": 100.0, "channel_gap_ev": 3.154, "values": {"electron_barrier_ev": 1.164, "hole_barrier_ev": 0.005, "insulator_gap_ev": 4.323, "density_g_cm3": 4.379, "optical_permittivity": 4.901}, "standard_errors_of_sampling": {"electron_barrier_ev": 0.119, "hole_barrier_ev": 0.132, "insulator_gap_ev": 0.098, "density_g_cm3": 0.055, "optical_permittivity": 0.085}, "partly_crystallised_but_counted_with_the_rest": {"stacks": "0 of 10", "cells_of_the_glass": "0 of 6"}, "definitions": "The barrier for holes is the channel's valence edge less the insulator's, and that for electrons is the insulator's conduction edge less the channel's. By our own rule, the glass's valence edge passes over one filled level for every 20 anions, which in oxides usually puts it 0.2 to 0.7 eV under the highest, and with nitrogen can put it further. Its conduction edge passes over up to as many empty levels that are spread over fewer than ten atoms.", "run_times": ["r²SCAN and HSE06 on the channel's crystal in our DFT code (4 atoms): 11 s on 16 vCPUs (Intel Xeon).", "melt, quench and vibrations of the glass with PET-MAD, 6 runs (107 atoms): 2,643 to 2,856 s each on 4 vCPUs (AMD EPYC).", "r²SCAN relaxation of the glass in our DFT code, 6 runs (107 atoms): 158 to 293 s each on 16 vCPUs (Intel Xeon).", "levels of the glass in our DFT code, once with HSE06 and twice with dielectric-dependent PBE0, 6 runs (107 atoms): 425 to 522 s each on 16 vCPUs (Intel Xeon).", "melt and quench of the insulator on the channel with PET-MAD, 10 runs (291 atoms): 739 to 2,515 s each on 16 vCPUs (AMD EPYC, Intel Xeon).", "r²SCAN relaxation of the stack in our DFT code, 10 runs (381 atoms): 373 to 883 s each on 16 vCPUs (Intel Xeon)."]}